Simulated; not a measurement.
{"formula": "Sr2Pd6Ge3", "space_group": "P-62m", "property": "Bader charges", "method": {"name": "r²SCAN, with Bader's analysis of the density", "program": "our DFT code", "known_error": "In our tests on over 100 crystals, our DFT code's and VASP's mean charges of an element differed by 0.01 e in the median, and by about 0.3 e at most, in perchlorates, where our DFT code's match a calculation with all the electrons."}, "notes": ["Sites are numbered by element in the order of the structure's list, and are given only where an element's atoms differ by 0.05 e or more.", "A Bader charge is not an oxidation state: in a salt it's usually smaller, and in an alloy it also counts how the atoms share the space.", "Our own script averages the atoms' charges, and gives any maximum of the density on a bond between two like atoms of a non-metal or metalloid to those atoms.", "Electrons between the atoms, as in an electride, count as an atom's unless the density has a maximum there."], "values": {"mean_charges_e": {"Sr": 1.4, "Pd": -0.47, "Ge": 0.0}, "charges_of_unlike_sites_e": {"Pd1": -0.42, "Pd2": -0.52}, "mean_basin_volumes_Å3": {"Sr": 17.5, "Pd": 20.6, "Ge": 18.3}}, "structure": {"cell": {"a": 7.555, "c": 4.32}, "sites": [["Sr", "2c", "1/3", "2/3", 0], ["Pd", "3f", 0.207, 0, 0], ["Pd", "3g", 0.7026, 0, 0.5], ["Ge", "3g", 0.3668, 0, 0.5]], "relaxed_in": "r²SCAN", "starting_structure": "a calculated one from the Alexandria database"}, "ground_state": {"method": "r²SCAN", "program": "our DFT code", "energy_above_hull_meV_per_atom": 70, "magnetic_order": "none"}, "run_times": {"this_property": ["Our DFT code, r²SCAN single point with Bader charges (11 atoms, 588 k-points): 58 s on 4 vCPUs (Intel Xeon)."]}}